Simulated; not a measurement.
{"formula": "BaRh2Si", "space_group": "Pmmn", "property": "orbital make-up of the electronic states", "method": {"name": "r²SCAN, with Löwdin's projections of the states", "program": "our DFT code", "known_error": "In our tests on 61 crystals, our DFT code and VASP agreed within 0.05 eV on a centre and 1 point on a share nine times in ten, but another choice of orbitals often changes a share by 10 to 60% of itself, and typically moves a centre by 0.1 eV, or by 0.3 for an early metal's d and 0.7 for a metal's p."}, "notes": ["Our DFT code projects the states on free atoms' orbitals, made orthogonal by Löwdin's method, and our own script averages over energy, so counts and shares are approximate.", "A shell's centre is the mean energy of the middle 80% of its filled states, over all its element's atoms, and its marks are the means around their 10% and 90% points. Its count includes its share of the bonds, so a formally empty shell has one too.", "Energies are from the Fermi level, and states are counted down to −12 eV, or −17 for Ba 5p and Si 3p. A shell may have gaps between its marks, so its centre is a mean and needn't be a level. Weight in a distant band can pull a mark far out, and the centre too.", "Densities of states are of both spins, and are converged to about 5%, except beside narrow peaks and in dips. Those at the Fermi level are averaged over about 0.1 eV, so beside a steep edge they take in its tail.", "The rest of the states lies in shells that aren't named, such as most elements' outer s, or in no orbital, as between the atoms. Most metals' empty p shells aren't projected on, so their neighbours' counts and shares take in part of that weight.", "The empty d shell of Ba is projected on for the shares, and not for the counts.", "The d shell of Ba is wide enough to take in part of the neighbours' states, so its weight at the Fermi level can be too high.", "These states are calculated without spin–orbit coupling, which would split Ba 5p."], "values": {"filled_shells": {"Ba 5p": {"electrons_per_atom": 5.9, "centre_eV": -13.29, "lower_mark_eV": -13.7, "upper_mark_eV": -12.7}, "Rh 4d": {"electrons_per_atom": 8.6, "centre_eV": -2.19, "lower_mark_eV": -4.3, "upper_mark_eV": -0.7}, "Si 3p": {"electrons_per_atom": 2.8, "centre_eV": -3.5, "lower_mark_eV": -4.9, "upper_mark_eV": -0.8}}, "states_at_the_fermi_level_per_eV_per_atom": 0.35, "mean_states_per_eV_per_atom_in_ranges_from_the_fermi_level": {"−1.5 to 0 eV": 1.3, "−0.3 to 0 eV": 0.51, "0 to 0.3 eV": 0.32, "0 to 1.5 eV": 0.35}, "shares_at_the_fermi_level_percent": {"Rh 4d": 42, "Si 3p": 21, "Ba 5d": 18, "the rest": 19}, "states_at_the_fermi_level_per_eV_per_atom_of_its_element": {"Ba 5d": 0.26, "Rh 4d": 0.29, "Si 3p": 0.29}}, "structure": {"origin_choice": 2, "cell": {"a": 4.043, "b": 6.167, "c": 6.741}, "sites": [["Ba", "2a", 0.25, 0.25, 0.1258], ["Rh", "4e", 0.25, 0.0323, 0.637], ["Si", "2b", 0.25, 0.75, 0.3853]], "relaxed_in": "r²SCAN", "starting_structure": "a calculated one from the Alexandria database"}, "ground_state": {"method": "r²SCAN", "program": "our DFT code", "energy_above_hull_meV_per_atom": 57, "magnetic_order": "none"}, "notes_on_the_results": {"notes": ["Within 1.5 eV of the Fermi level the density of states, per eV and atom and averaged over about 0.1 eV, is highest (2.39) at −0.85 eV. It stays above half of that from −1.98 to −0.58 eV, which reaches beyond those 1.5 eV. Within 1.5 eV of the Fermi level it is lowest (0.24) at +0.75 eV."]}, "run_times": {"this_property": ["Our DFT code, r²SCAN single point with density of states, 2 runs (8 atoms, 324 k-points, 1,760-point k-mesh for the density of states): 22 to 24 s each on 16 vCPUs (AMD EPYC).", "Of these, the runs added for the analysis of the shells (methods run: r²SCAN) used 6.4 vCPU-minutes.", "Of these, the runs added for the analysis of the Fermi level (methods run: r²SCAN) used 5.9 vCPU-minutes.", "A calculation may also rest on runs that weren't added for it."]}}